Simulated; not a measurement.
{"formula": "YMnIrSi2", "space_group": "I-4m2", "property": "relaxed structure and formation energy", "method": {"name": "r²SCAN", "program": "dft", "known_error": "On magnetic metals in our tests, it missed measured formation enthalpies by 0.08 eV per atom and volumes by 2% on average. Its competing phases and elements may have used any of our builds. Put on one zero, their energies agreed within 0.13 meV per atom in nine of ten, but about one magnetic run in fifty ended in another state."}, "notes": ["A learned potential took the relaxation's first steps, and DFT finished it. No distortion of lower symmetry was looked for, except any that an order of spins or orbitals brings, so the crystal may be unstable against one.", "The values with spin–orbit coupling rest on a further run, with no atom moved and the spins started along c. All the others leave it out.", "The hull is built from a list of measured and predicted phases of these elements, in the same method. Most of those were relaxed by a learned potential and then loosely by DFT, which in a few left the potential's cell as it was.", "In our tests the cohesive energies of 22 transition metals missed by 0.4 eV per atom on average, and a compound carries its elements' errors in proportion.", "The states at the Fermi level are averaged over about 0.1 eV.", "The formation energy is relative to hcp Y (ferromagnetic in r²SCAN, unlike the real metal; the moments lower that metal by about 40 meV per Y atom), antiferromagnetic δ-Mn (lower in r²SCAN than its usual form), fcc Ir and diamond Si.", "Our list of phases has no other structure of this formula, so none was compared.", "r²SCAN can give a metal moments that are too large, or that the real one lacks, and can choose the wrong order."], "values": {"formation_energy_eV_per_atom": -0.956, "energy_above_hull_meV_per_atom": 0, "cohesive_energy_eV_per_atom": 5.72, "band_gap_eV": 0.0, "states_at_fermi_level_per_eV_per_atom": 0.3, "unenhanced_sommerfeld_coefficient_mJ_per_K2_per_mol_of_atoms": 0.72, "density_g_per_cm3": 7.98, "volume_Å3_per_atom": 16.33, "magnetic_order": "antiferromagnetic", "kind_of_order_is_decided_in_this_method": true, "net_moment_μB_per_formula_unit": 0.0, "formation_energy_with_spin_orbit_eV_per_atom": -0.951, "band_gap_with_spin_orbit_eV": 0.0, "states_at_fermi_level_with_spin_orbit_per_eV_per_atom": 0.31, "dimensions_of_bonding": 3, "is_polar": false, "nearest_neighbours_Å": {"Si–Si": 2.4, "Ir–Si": 2.42, "Mn–Si": 2.42, "Y–Si": 3.05}, "neighbours": {"Y": "8 Si at 3.05 Å, 4 Mn at 3.26 Å and 4 Ir at 3.26 Å", "Mn": "4 Si at 2.42 Å, 4 Ir at 2.81 Å and 4 Y at 3.26 Å", "Ir": "4 Si at 2.42 Å, 4 Mn at 2.81 Å and 4 Y at 3.26 Å", "Si": "1 Si at 2.40 Å, 2 Mn at 2.42 Å, 2 Ir at 2.42 Å and 4 Y at 3.05 Å"}, "shortest_distances_of_other_pairs_Å": {"Y–Y": 3.97, "Mn–Mn": 3.97, "Ir–Ir": 3.97}, "lowest_mixture_of_other_formulas": [{"formula": "Y4MnIr7Si8", "space_group": "Amm2", "share_of_atoms": 0.571, "formation_energy_eV_per_atom": -1.111, "structure_is_from": "our own calculations"}, {"formula": "YMn2Si2", "space_group": "I4/mmm", "share_of_atoms": 0.429, "formation_energy_eV_per_atom": -0.631, "structure_is_from": "the Materials Project"}], "energy_above_that_mixture_meV_per_atom": -51}, "structure": {"cell": {"a": 3.969, "c": 10.363}, "sites": [["Y", "2a", 0, 0, 0], ["Mn", "2c", 0, 0.5, 0.25], ["Ir", "2d", 0, 0.5, 0.75], ["Si", "4e", 0, 0, 0.3844]], "relaxed_in": "r²SCAN", "before_relaxation": {"source": "a calculated one from the Open Quantum Materials Database", "space_group": "I-4m2", "cell": {"a": 3.99, "c": 10.18}, "sites": [["Y", "2a", 0, 0, 0], ["Mn", "2c", 0, 0.5, 0.25], ["Ir", "2d", 0, 0.5, 0.75], ["Si", "4e", 0, 0, 0.3816]]}}, "notes_on_the_results": {"notes": ["The relaxed crystal is itself among the listed phases, one from OQMD."]}, "run_times": {"relaxation_and_ground_state": ["The learned potential PET-OMat, first guess at the structure, which DFT may not use (5 atoms): 14 s on 4 vCPUs (AMD EPYC).", "r²SCAN single point, 5 runs (spin-polarised): from 8 s (5 atoms, 576 k-points, light settings) to 19 s (10 atoms, 288 k-points, light settings) on 4 vCPUs (AMD EPYC), summing to 66 s.", "r²SCAN single point, 3 runs (10 atoms, spin-polarised): from 14 s (288 k-points, light settings) to 34 s (675 k-points) on 16 vCPUs (AMD EPYC), summing to 62 s.", "r²SCAN relaxation (5 atoms, 512 k-points, spin-polarised, 6 steps): 25 s on 4 vCPUs (AMD EPYC).", "r²SCAN relaxation, 2 runs (10 atoms, 240 k-points, spin-polarised, 5 steps): 18 to 28 s each on 16 vCPUs (AMD EPYC).", "r²SCAN single point with band energies (10 atoms, 675 k-points, bands at 432 k-points, spin-polarised): 61 s on 16 vCPUs (AMD EPYC).", "r²SCAN single point with density of states (10 atoms, 144 k-points, 1,152-point k-mesh for the density of states, spin-polarised): 20 s on 16 vCPUs (AMD EPYC).", "r²SCAN+SOC single point with density of states (10 atoms, 144 k-points, 1,152-point k-mesh for the density of states): 57 s on 16 vCPUs (AMD EPYC).", "Together these used 73 vCPU-minutes."]}}